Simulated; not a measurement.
{"formula": "MnP4O11", "space_group": "P2_1/c", "property": "band gap", "method": {"name": "HSE06, without phonons or spin–orbit coupling", "program": "dft", "known_error": "We have no test on such salts of divalent manganese, and in our tests on ten ionic halides without moments, to which it gave 4 to 6 eV, HSE06 was 1.1 to 2.6 eV narrower than the measured band gap."}, "notes": ["Excitations within a partly filled d shell can absorb light far below this gap.", "Coordinates of k are in the reciprocal axes of the conventional cell.", "The remaining notes are on the crystal's structure and ground state.", "r²SCAN+U can choose the wrong magnetic order, or give one to a crystal that really has none."], "caution": "The crystal's structure or ground state is in some doubt; see the notes after the results.", "structure": {"cell": {"a": 8.284, "b": 12.501, "c": 11.423, "beta": 131.36}, "sites": [["Mn", "4e", 0.0086, 0.469, 0.2368], ["P", "4e", 0.0006, 0.7113, 0.4001], ["P", "4e", 0.3445, 0.5035, 0.1598], ["P", "4e", 0.3508, 0.1517, 0.1007], ["P", "4e", 0.3504, 0.6672, 0.732], ["O", "4e", 0.0018, 0.6023, 0.3521], ["O", "4e", 0.0368, 0.1926, 0.6885], ["O", "4e", 0.1661, 0.2172, 0.0695], ["O", "4e", 0.2115, 0.5316, 0.1984], ["O", "4e", 0.2242, 0.7334, 0.578], ["O", "4e", 0.2209, 0.6047, 0.751], ["O", "4e", 0.2598, 0.0131, 0.5001], ["O", "4e", 0.2915, 0.0829, 0.9746], ["O", "4e", 0.4644, 0.0933, 0.26], ["O", "4e", 0.4849, 0.1017, 0.7643], ["O", "4e", 0.4873, 0.7435, 0.3625]], "relaxed_in": "r²SCAN+U (U = 1.7 eV on Mn)", "starting_structure": "a measured one from the Crystallography Open Database"}, "values": {"band_gap_eV": 5.59, "gap_type": "indirect, but nearly direct", "valence_top_at": "zone-boundary point k = (0.5, 0, 0)", "conduction_bottom_at": "Γ", "least_direct_gap_eV": 5.61, "least_direct_gap_at": "Γ", "sizes_of_the_largest_moments_within_atomic_spheres_μB": {"Mn": 4.3}}, "ground_state": {"method": "r²SCAN+U", "program": "dft", "energy_above_hull_meV_per_atom": 0, "band_gap_eV": 4.53, "magnetic_order": "antiferromagnetic", "kind_of_order_is_decided_in_this_method": false}, "notes_on_the_results": {"notes": ["The remaining notes are on the crystal's structure and ground state.", "The magnetic order is undecided, since the lowest states are too close to rank with confidence.", "The gap depends on the order: in r²SCAN+U and on the same k-points, another state, with a net moment of 2.5 μB per formula unit, has a gap that is 0.07 eV narrower."]}, "run_times": {"this_property": ["HSE06 single point with band energies (64 atoms, 8 k-points, bands at 5 k-points, spin-polarised): 5.1 min on 32 vCPUs (AMD EPYC)."]}}